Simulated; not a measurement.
{"formula": "Mg2ZnO3", "space_group": "Cc", "property": "Pockels effect", "method": {"name": "r²SCAN perturbation theory for χ⁽²⁾, the Raman tensors, the Born charges and the vibrations at Γ, in a clamped cell at 0 K and at low optical frequency", "program": "The DFT code, with our own scripts for combining those by Veithen, Gonze and Ghosez's formula", "known_error": "In our tests on ten bulk crystals with gaps over 1.5 eV in r²SCAN, a main entry was typically 16% from the measured one and 0.6 to 1.3 times it, but three or four times off against films of AlN and GaN, and other entries were rougher."}, "notes": ["r is in Voigt's notation, with x along a, y along b and z normal to both. Symmetry gives the entries that aren't listed, and all change sign in the inverted crystal.", "Each largest value is over all polarisations of the light and directions of the field. The field's sense, which isn't given, is the one that makes r positive, and its parts' signs follow that.", "A field E changes the refractive index n by −n³rE/2.", "The electrons' and the ions' parts are given for the six largest entries only.", "r²SCAN can make the gap of an oxide of Zn far too narrow and the electrons' response too large, as in our tests it made ZnO's d₃₃ three times what Zu et al. (arXiv:2304.14532) measured.", "The remaining notes are on the crystal's structure and ground state.", "The gap in r²SCAN is typically 20 to 30% too narrow, by our tests."], "caution": "The crystal's structure or ground state is in some doubt; see the notes after the results.", "structure": {"cell": {"a": 5.581, "b": 9.655, "c": 5.591, "beta": 109.63}, "sites": [["Mg", "4a", 0, 0.0829, 0], ["Mg", "4a", 0.0025, 0.251, 0.5004], ["Zn", "4a", 0.0031, 0.416, 0.0025], ["O", "4a", 0.3751, 0.0837, 0.1251], ["O", "4a", 0.3763, 0.2515, 0.6271], ["O", "4a", 0.3798, 0.4159, 0.1264]], "relaxed_in": "r²SCAN", "starting_structure": "a calculated one from the Alexandria database"}, "values": {"largest_r_pm_per_V": 2.02, "largest_n3r_pm_per_V": 11.6, "largest_n3r_over_the_permittivity_along_the_field_pm_per_V": 1.81, "of_the_largest_r": {"light_polarised": "at θ = 71° from z and φ = 0° from x", "field": "at θ = 69° from z and φ = 0° from x", "electrons_part_pm_per_V": 0.88, "ions_part_pm_per_V": 1.15, "clamped_permittivity_along_the_field": 6.42, "vibrations_that_give_most": [{"frequency_cm-1": 476, "part_pm_per_V": 0.75, "kinetic_energy": "64% on O and 34% on Mg"}]}, "r_pm_per_V": {"r33": -1.9, "r11": 1.43, "r62": -1.4, "r21": -1.39, "r13": 1.05, "r51": 0.99, "r23": 0.96, "r42": 0.9, "r31": 0.05, "r53": -0.01}, "electrons_parts_pm_per_V": {"r33": -0.94, "r11": 0.61, "r62": -0.63, "r21": -0.63, "r13": 0.45, "r51": 0.45}, "ions_parts_pm_per_V": {"r33": -0.95, "r11": 0.82, "r62": -0.77, "r21": -0.76, "r13": 0.6, "r51": 0.54}, "refractive_indices_for_light_polarised": {"at θ = 67° from z and φ = 0° from x": 1.79, "along b": 1.79, "at θ = 23° from z and φ = 180° from x": 1.798}}, "ground_state": {"method": "r²SCAN", "program": "dft", "energy_above_hull_meV_per_atom": 94, "magnetic_order": "none"}, "notes_on_the_results": {"notes": ["The electrons' response keeps r²SCAN's own gap, which is about 3.0 eV on its k-mesh, though a mesh can miss the band edges. The cell is clamped, as above its acoustic resonances, so the part that a piezoelectric strain adds is left out.", "The product n³r is largest for about the same light and field as r.", "The ratio of n³r to the clamped permittivity along the field is largest for about the same light and field as r.", "The remaining notes are on the crystal's structure and ground state.", "Another structure of this formula, one from the Materials Project in space group P-3m1, lies 60 meV per atom below the crystal."]}, "run_times": {"this_property": ["r²SCAN DFPT Raman tensors and χ⁽²⁾ with their ground state (12 atoms, 3×3×3 k-mesh, 5×5×5 k-mesh for the density and further k-points of its own for the field's response): 84 s on 16 vCPUs (AMD EPYC).", "r²SCAN DFPT Γ-point phonons, permittivity and Born charges with their ground state (12 atoms, 4×4×4 k-mesh, further k-points of its own for the field's response): 20 s on 16 vCPUs (AMD EPYC).", "Together these used 28 vCPU-minutes."]}}